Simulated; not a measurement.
{"formula": "La2Pd4ZnSi3", "space_group": "P-4m2", "property": "plasma frequency and Fermi velocity", "method": {"name": "r²SCAN", "program": "The DFT code and BoltzTraP2 26.3.1", "known_error": "In our tests on 28 metals, its plasma frequencies missed the measured ones by 13% in the median and were mostly too high, most of all in the magnets Fe and FeSn, at 1.7 and 2.6 times the measured."}, "notes": ["BoltzTraP2 interpolated the bands from 288 irreducible k-points. The sums over the Fermi surface are at 300 K, without spin–orbit coupling. The plasma frequency is Drude's, unscreened. All electrons are taken to have one mean free path λ, which isn't calculated. Correlations that make electrons heavier are left out."], "values": {"plasma_frequency_eV": 4.0, "rms_fermi_velocity_1e5_m_per_s": 4.99, "resistivity_times_mean_free_path_1e-16_ohm_m2": 16.2, "lowest_plasma_frequency_eV": 2.97, "highest_plasma_frequency_eV": 4.42, "resistivity_times_mean_free_path_along_best_axis_1e-16_ohm_m2": 13.4, "resistivity_times_mean_free_path_along_worst_axis_1e-16_ohm_m2": 28.4}, "structure": {"cell": {"a": 4.311, "c": 9.982}, "sites": [["La", "2g", 0, 0.5, 0.2523], ["Pd", "1a", 0, 0, 0], ["Pd", "1b", 0.5, 0.5, 0], ["Pd", "2g", 0, 0.5, 0.6286], ["Zn", "1c", 0.5, 0.5, 0.5], ["Si", "1d", 0, 0, 0.5], ["Si", "2g", 0, 0.5, 0.8738]], "relaxed_in": "r²SCAN", "starting_structure": "a calculated one from the Alexandria database"}, "ground_state": {"method": "r²SCAN", "program": "dft", "energy_above_hull_meV_per_atom": 7, "magnetic_order": "none"}, "notes_on_the_results": {"notes": ["The plasma frequency is 4.42 eV in the ab plane and 2.97 along c, with a root mean square of 4.00. On their own k-mesh, these sums have 0.45 states per eV and atom at the Fermi level.", "The resistivity times λ is 13.4 × 10⁻¹⁶ Ω m² in the ab plane and 28.4 along c, with a harmonic mean of 16.2."]}, "run_times": {"this_property": ["r²SCAN single point with band energies (10 atoms, 256 k-points, bands at 50 k-points): 26 s on 4 vCPUs (AMD EPYC).", "r²SCAN single point with band energies, 4 runs (10 atoms, 256 k-points): from 15 s (bands at 126 k-points) to 34 s (bands at 320 k-points) on 16 vCPUs (AMD EPYC), summing to 95 s.", "BoltzTraP2, band interpolation and Boltzmann transport, 3 runs (10 atoms, 8 bands): from 4 s (50 irreducible k-points) to 5 s (288 irreducible k-points) on 4 vCPUs (AMD EPYC), summing to 14 s.", "Together these used 28 vCPU-minutes."]}}